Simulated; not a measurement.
{"formula": "BaAu2As2", "space_group": "C2/m", "property": "Mössbauer parameters", "of": {"nucleus": "197Au"}, "method": {"name": "r²SCAN", "program": "dft", "known_error": "Those of linear gold(I) were 11 to 38% too small, and those of square-planar gold(III) up to 1.9 mm/s off, most of all where the measured one is near zero."}, "notes": ["Spin–orbit coupling is left out, which can move the gradients at and beside Au. In our tests it moved some heavy elements' by next to nothing, and Bi's in Bi₂Se₃ by over half.", "The line was fitted to shifts from −1.47 to +2.45 mm/s, so one outside that range may be further off."], "caution": "The crystal's structure or ground state is in some doubt; see the notes after the results.", "structure": {"cell": {"a": 6.794, "b": 6.753, "c": 10.809, "beta": 100.22}, "sites": [["Ba", "4i", 0.1708, 0, 0.2534], ["Au", "4e", 0.25, 0.25, 0], ["Au", "4i", 0.2695, 0, 0.6079], ["As", "4h", 0, 0.2604, 0.5], ["As", "4i", 0.3544, 0, 0.8528]], "relaxed_in": "r²SCAN", "starting_structure": "a calculated one from the Alexandria database"}, "values": {"sites": {"Au1": {"isomer_shift_mm_per_s": null, "quadrupole_splitting_mm_per_s": -4.78, "Vzz_1e21_V_per_m2": -43.0, "asymmetry": 0.54, "Vzz_axis": "towards a neighbouring As"}, "Au2": {"isomer_shift_mm_per_s": null, "quadrupole_splitting_mm_per_s": -0.85, "Vzz_1e21_V_per_m2": -7.99, "asymmetry": 0.14, "Vzz_axis": "at 31° to its shortest bond (to As)"}}}, "ground_state": {"method": "r²SCAN", "program": "dft", "energy_above_hull_meV_per_atom": 74, "magnetic_order": "none"}, "notes_on_the_results": {"notes": ["The parameters are for atoms at rest. Velocities are for the γ ray of 77.3 keV. The splitting has the sign of eQVzz, for the ground level's tabulated quadrupole moment Q of +547 mb (Stone, IAEA, INDC(NDS)-0833, 2021). A site's number counts its element's sites in the structure's order.", "At Au1 the isomer shift comes out as +3.44 mm/s.", "At Au2 the isomer shift comes out as +2.06 mm/s.", "By Löwdin's projections in the DFT code, Au1's d orbitals hold 9.66 electrons, and dxy + dx²−y² − (dxz + dyz)/2 − dz² is +0.16, with z along the axis of Vzz; Au2's d orbitals hold 9.56 electrons, and dxy + dx²−y² − (dxz + dyz)/2 − dz² is −0.01, with z along the axis of Vzz. These counts move charge from anions to cations, so they compare only between sites with like neighbours, and to about 0.03 electron. A positive imbalance makes Vzz more positive, but uneven p orbitals, which aren't counted, often outweigh it.", "The isomer shift is against a source in Pt, from the density at the nucleus by a straight line that is fitted to the measured shifts of 12 sites. It misses those by nearly a fifth of their range, so the shift isn't given as a value.", "The remaining notes are on the crystal's structure and ground state.", "Another structure of this formula, one built by analogy in space group P2_1/m, lies 19 meV per atom below the crystal."]}, "run_times": {"this_property": ["r²SCAN single point with electric field gradients (10 atoms, 1,734 k-points): 79 s on 16 vCPUs (Intel Xeon).", "r²SCAN single point with electric field gradients on a coarser k-mesh as a check (10 atoms, 845 k-points): 81 s on 16 vCPUs (Intel Xeon).", "r²SCAN single point (10 atoms, 384 k-points): 24 s on 16 vCPUs (Intel Xeon).", "Together these used 49 vCPU-minutes."]}}